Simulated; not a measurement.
{"formula": "BaSb2F12", "space_group": "P-1", "property": "point defect", "of": {"defect": "K on Ba's site"}, "method": {"name": "r²SCAN+rVV10 supercell at one k-point, searched from several starting structures in PBEsol, corrected for its size, and set against HSE06's band edges", "program": "VASP 6.6.1, with our DFT code for the band edges and the permittivity, and pydefect 0.10.1 for the correction", "known_error": "Twenty-four acceptors' levels were 0.26 eV from measured ones on average, and mostly too deep; formation energies were 0.5 eV off for Schottky and Frenkel pairs, nearly all in halides, and a like calculation of neutral oxygen vacancies was 0.8 eV off."}, "notes": ["Charges from +1 to −1 were calculated, in a supercell of 60 atoms whose images lie 9.8 Å apart. There, at one mean-value k-point, away from Γ, VASP relaxed eight defect structures with PBEsol, and then, with r²SCAN+rVV10, the best at each charge that the defect held. A relaxation stops, often at its first step in the second functional, once it is predicted to gain under 4 meV more in the first or 8 meV in the second, and that gain is counted. One that runs out of steps may have up to 50 meV left. The size correction (after Kumagai and Oba) uses a static permittivity of 5.1 to 6.2 by axis.", "Only the nearest neighbours are listed, so longer bonds may be left out.", "The remaining notes are on the crystal's structure and ground state.", "The gap of a halide in r²SCAN+rVV10 is typically 25 to 35% too narrow, by our tests."], "caution": "Some of these results are doubtful; see the notes after them.", "values": {"stable_charges": null, "transition_levels": null, "formation_energy_with_fermi_level_at_valence_band_top_eV": null, "formation_energy_with_fermi_level_in_mid_gap_eV": null}, "structure": {"cell": {"a": 4.916, "b": 4.924, "c": 8.864, "alpha": 101.96, "beta": 91.98, "gamma": 96.94}, "sites": [["Ba", "1a", 0, 0, 0], ["Sb", "2i", 0.4023, 0.3105, 0.7181], ["F", "2i", 0.1253, 0.4637, 0.8501], ["F", "2i", 0.1724, 0.9657, 0.7027], ["F", "2i", 0.2405, 0.4017, 0.547], ["F", "2i", 0.3116, 0.8524, 0.3812], ["F", "2i", 0.3781, 0.336, 0.2176], ["F", "2i", 0.4593, 0.7797, 0.092]], "relaxed_in": "r²SCAN+rVV10", "starting_structure": "a calculated one from the Materials Project"}, "ground_state": {"method": "r²SCAN+rVV10", "program": "our DFT code", "energy_above_hull_meV_per_atom": 0, "magnetic_order": "none"}, "notes_on_the_results": {"notes": ["The band edges are HSE06's, by our DFT code, 7.4 eV apart. Aligned by the mean electrostatic potential, HSE06's valence-band top lies 1.13 eV below r²SCAN+rVV10's, and its conduction-band bottom 0.51 eV above r²SCAN+rVV10's, whose gap is 5.75 eV with the supercell's settings. These values leave out spin–orbit coupling, which hardly changes the ground state's gap. Unless it is said below, a deep level stays put while those edges move, so its depth changes by that edge's shift.", "The defect's levels aren't settled, since at a charge of +1 the whole cell rearranged. Started from the same rearrangement, the perfect supercell gains nothing that matters in PBEsol, so the rearrangement is the defect's own, and reaches too far for this cell.", "The study goes on without counting those runs of the defect, so none of the numbers below is settled. That leaves no calculated state at a charge of +1, though one there may be stable. It may lie far lower, so any formation energy below may be far too high, and any charge beyond those that were calculated is a guess. As the Fermi level rises through the gap, the defect's charge goes from 0 to −1. (0/−1) lies 2.37 eV above the valence-band top and 5.01 eV below the conduction-band bottom: its hole traps itself on a pair of F that were 2.58 Å apart. That comes from the closed shell's own orbital, counted from the band edge, which avoids the self-interaction that spreads such a carrier. This level moves with that edge, so HSE06's shift is no part of its depth.", "At a charge of −1, it has 12 F at 2.78 to 3.02 Å, where Ba had 12 F at 2.76 to 2.95 Å. At a charge of 0 the defect has the trapped hole. It is shared by two F, which close from 2.58 to 1.99 Å and hold 63% and 36% of its orbital.", "Formation energy, not settled: −0.51 eV with the Fermi level in mid-gap (0.81 eV at the valence-band top and −4.20 eV at the conduction-band bottom), under the conditions of growth that favour the defect most, with chemical potentials, counted from the elements at 0 K, of −6.82 eV for K and −12.62 eV for Ba, in equilibrium with F₂ gas at 1000 K and 1 bar, solid SbF₅ (structure by analogy) and solid KSbF₆ (structure by analogy). Where the energy is below zero, the defect would form until it had moved the Fermi level.", "At a charge of 0 the defect can capture an electron from the conduction-band bottom, which frees 5.01 eV. Its luminescence isn't settled, since its levels aren't, so these numbers are only for information. The atoms then move, by 5.7 amu^½ Å in mass-weighted distance, and give 2.71 eV to phonons, so the emission peaks at 2.30 eV. Of that relaxation, 0.59 eV is the correction for the cell's size, mostly for the ions' polarisation beyond it. The motion and its forces are only those within the cell. By the forces that set off that motion, the phonons' mean energy is 51 meV, and so the Huang–Rhys factor is 54. That makes the band 0.87 eV wide at half its height in the cold, and 1.01 eV at 300 K. The two states' parabolas cross 0.49 eV up, which is the classical barrier to capture without light. Any error in HSE06's gap passes into these energies.", "At a charge of +1 at least one starting structure didn't settle, or rearranged the whole cell, and is left out.", "These further numbers aren't settled. A state at a charge of +1 isn't counted, since the whole cell rearranged. If it is counted, then by r²SCAN+rVV10's own states, at +1 and −1, without the trapped one, (+1/−1) lies 0.76 eV above the valence-band top.", "The remaining notes are on the crystal's structure and ground state.", "The crystal's relaxation began in space group P1 with 15 atoms in the primitive cell, and ended within 0.03 Å of the higher symmetry of space group P-1."]}, "run_times": {"this_property": ["Our DFT code, r²SCAN single point (15 atoms, 48 k-points): 14 s on 4 vCPUs (AMD EPYC).", "Our DFT code, r²SCAN single point (15 atoms, 192 k-points): 14 s on 16 vCPUs (AMD EPYC).", "Our DFT code, r²SCAN single point with band energies, 2 runs (15 atoms): 9 s (96 k-points, bands at 4 k-points) and 17 s (48 k-points, bands at 184 k-points) on 16 vCPUs (AMD EPYC).", "Our DFT code, r²SCAN single point with band energies (15 atoms, 48 k-points, bands at 37 k-points): 22 s on 4 vCPUs (AMD EPYC).", "Our DFT code, HSE06 single point with band energies (15 atoms, 24 k-points, bands at 3 k-points): 69 s on 16 vCPUs (AMD EPYC).", "Our DFT code, r²SCAN DFPT Γ-point phonons, permittivity and Born charges with their ground state (15 atoms, 48 k-points, further k-points of its own for the field's response): 32 s on 16 vCPUs (AMD EPYC).", "pydefect, finite-size charge corrections, 17 runs: 2 to 3 s each on 4 vCPUs, summing to 38 s.", "Its runs, timed or not, include those on the perfect crystal, and any on an element, but not those behind its hull of competing phases."]}}